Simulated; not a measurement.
{"formula": "AgMnOTe", "space_group": "P4/nmm", "property": "magnetic ground state among collinear orders", "method": {"name": "r²SCAN", "program": "dft", "known_error": "On metals of V to Ni other than oxides and halides in our tests, it told rightly whether a magnet has a net moment or is an antiferromagnet in 82 of 96, made strong magnets' net moments 14% too large on average, and gave moments to 13 of 22 that have no magnetic order. Its competing phases and elements may have used any of our builds. Put on one zero, their energies agreed within 0.13 meV per atom in nine of ten, but about one magnetic run in fifty ended in another state."}, "notes": ["The moments are spins alone, and a site's is that within a sphere whose radius is about 0.4 of its atom's shortest bond.", "The values with spin–orbit coupling rest on a further run, with no atom moved and the spins started along c. All the others leave it out.", "Plain r²SCAN's moments in the antiferromagnetic metals that we tested were about right where the measured ones are large, but 1 to 2 μB too high where those are about 2 μB or less. Plain r²SCAN also gives moments, small or large, to many metals that have no magnetic order."], "caution": "Some of these results are doubtful; see the notes after them.", "values": {"magnetic_order": "antiferromagnetic", "kind_of_order_is_decided_in_this_method": true, "net_moment_μB_per_formula_unit": 0.0, "site_moments_μB": {"Mn": [3.73, -3.73]}, "with_spin_orbit": {"sizes_of_spin_moments_μB": {"Mn": 3.74}}, "without_it_on_the_same_k_points": {"sizes_of_spin_moments_μB": {"Mn": 3.74}}, "list_of_orders": [{"order": "the ground state's order (spins opposed in all of the Mn–Mn pairs at 2.97 Å, none at 3.96 Å and all at 9.64 Å)", "energy_meV_per_magnetic_atom": -35}, {"order": "spins opposed in all of the Mn–Mn pairs at 2.97 Å, none at 3.96 Å and none at 9.64 Å", "energy_meV_per_magnetic_atom": -26}, {"order": "spins opposed in none of the Mn–Mn pairs at 2.97 Å, none at 3.96 Å and all at 9.64 Å", "energy_meV_per_magnetic_atom": -6.1}, {"order": "parallel spins", "energy_meV_per_magnetic_atom": 0}, {"order": "spins opposed in half of the Mn–Mn pairs at 2.97 Å, all at 3.96 Å and half at 9.64 Å", "energy_meV_per_magnetic_atom": 131}]}, "structure": {"origin_choice": 2, "cell": {"a": 3.959, "c": 10.152}, "sites": [["Ag", "2c", 0.25, 0.25, 0.3677], ["Mn", "2c", 0.25, 0.25, 0.9566], ["O", "2a", 0.75, 0.25, 0], ["Te", "2c", 0.25, 0.25, 0.6764]], "relaxed_in": "r²SCAN", "starting_structure": "a calculated one from the Open Quantum Materials Database"}, "ground_state": {"method": "r²SCAN", "program": "dft", "energy_above_hull_meV_per_atom": 81}, "notes_on_the_results": {"notes": ["By their coarse meshes of k-points, the list's energies can be several meV off.", "The crystal's relaxation began in space group Aem2 with 8 atoms in the primitive cell, and ended within 0.03 Å of the higher symmetry of space group P4/nmm.", "Spins are opposed in all of the Mn–Mn pairs at 2.94 Å and in none at 3.96 Å. The spins form alternating (100) layers, 2.0 Å apart. The pairs that O bridges at over 140° are Mn–O–Mn at 3.96 Å (155°), all parallel.", "This is the lowest state found from seven collinear starts. The list's distances and energies, per Mn, are from rougher runs with fewer k-points, on the structure relaxed from parallel spins. With the two compared states relaxed and with the full k-points, this state lies 41 meV per Mn below parallel spins. The list leaves out further states, from +33 up."]}}